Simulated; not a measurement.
{"formula": "Cu3Te8", "space_group": "R-3", "property": "relaxed structure and formation energy", "method": {"name": "r²SCAN+rVV10", "program": "dft"}, "notes": ["A learned potential took the relaxation's first steps, and DFT finished it. No distortion of lower symmetry was looked for, except any that an order of spins or orbitals brings, so the crystal may be unstable against one.", "The values with spin–orbit coupling rest on a further run, with no atom moved. All the others leave it out.", "The hull is built from a list of measured and predicted phases of these elements, in the same method. Most of those were relaxed by a learned potential and then loosely by DFT, which in a few left the potential's cell as it was.", "In our tests the cohesive energies of 22 transition metals missed by 0.4 eV per atom on average, and a compound carries its elements' errors in proportion.", "The states at the Fermi level are averaged over about 0.1 eV.", "A label such as Te1 counts that element's sites, in the structure's order.", "The formation energy is relative to fcc Cu and trigonal Te.", "Our list of phases has no other structure of this formula, so none was compared."], "values": {"formation_energy_eV_per_atom": 0.026, "energy_above_hull_meV_per_atom": 64, "cohesive_energy_eV_per_atom": 2.92, "band_gap_eV": 0.0, "states_at_fermi_level_per_eV_per_atom": 0.67, "unenhanced_sommerfeld_coefficient_mJ_per_K2_per_mol_of_atoms": 1.59, "density_g_per_cm3": 7.32, "volume_Å3_per_atom": 24.97, "magnetic_order": "none", "formation_energy_with_spin_orbit_eV_per_atom": 0.024, "band_gap_with_spin_orbit_eV": 0.0, "states_at_fermi_level_with_spin_orbit_per_eV_per_atom": 0.65, "dimensions_of_bonding": 3, "is_polar": false, "nearest_neighbours_Å": {"Cu–Te": 2.63, "Te–Te": 2.73}, "neighbours": {"Cu": "6 Te (2 at 2.63, 2 at 2.76 and 2 at 2.85 Å) [CuTe₆ octahedron, angles 83 to 97°]", "Te1": "1 Te at 2.73 Å and 3 Cu at 2.76 Å", "Te2": "2 Cu at 2.63 and 2.85 Å and 3 Te (1 at 2.95 and 2 at 3.18 Å)"}, "lowest_mixture_of_other_formulas": [{"formula": "CuTe", "space_group": "Pmmn", "share_of_atoms": 0.545, "formation_energy_eV_per_atom": -0.069, "structure_is_from": "the Materials Project"}, {"formula": "Te", "share_of_atoms": 0.455}], "energy_above_that_mixture_meV_per_atom": 64}, "structure": {"cell": {"a": 9.457, "c": 10.638}, "sites": [["Cu", "9d", 0.5, 0, 0.5], ["Te", "6c", 0, 0, 0.1284], ["Te", "18f", 0.0076, 0.2507, 0.3982]], "relaxed_in": "r²SCAN+rVV10", "before_relaxation": {"source": "a calculated one from the Alexandria database", "space_group": "R-3", "cell": {"a": 9.559, "c": 10.689}, "sites": [["Cu", "9d", 0.5, 0, 0.5], ["Te", "6c", 0, 0, 0.1302], ["Te", "18f", 0.0073, 0.2512, 0.3989]]}}, "notes_on_the_results": {"notes": ["Through its 6 Te, Cu shares corners with 8 Cu (Cu–Te–Cu 110 to 118°).", "No lower state came from starting with parallel or opposed spins."], "on_the_method": {"known_error": "On compounds with a large volume per atom in our tests, it missed measured formation enthalpies by 0.06 eV per atom and volumes by 1.7% on average. Its competing phases and elements may have used any of our builds. Put on one zero, their energies agreed within 0.13 meV per atom in nine of ten, but about one magnetic run in fifty ended in another state."}}, "run_times": {"relaxation_and_ground_state": ["The learned potential PET-MAD, first guess at the structure, which DFT may not use (11 atoms): 9 s on 4 vCPUs (AMD EPYC).", "r²SCAN+rVV10 single point, 2 runs (11 atoms): 8 s (128 k-points, light settings) and 22 s (54 k-points, spin-polarised) on 4 vCPUs.", "r²SCAN+rVV10 single point, 7 runs: from 9 s (11 atoms, 128 k-points, spin-polarised, light settings) to 44 s (22 atoms, 4×4×4 k-mesh, spin-polarised, light settings) on 16 vCPUs (Intel Xeon), summing to 2.2 min.", "r²SCAN+rVV10 relaxation (11 atoms, 128 k-points, 7 steps): 19 s on 16 vCPUs (Intel Xeon).", "r²SCAN+rVV10 single point with band energies (11 atoms, 196 k-points, bands at 156 k-points): 24 s on 16 vCPUs (Intel Xeon).", "r²SCAN+rVV10 single point with density of states (11 atoms, 81 k-points, 648-point k-mesh for the density of states): 11 s on 16 vCPUs (Intel Xeon).", "r²SCAN+rVV10+SOC single point with density of states (11 atoms, 81 k-points, 648-point k-mesh for the density of states): 2.2 min on 16 vCPUs (Intel Xeon).", "Together these used 88 vCPU-minutes."]}}